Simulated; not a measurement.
{"formula": "SrMn6O11", "space_group": "Cmc2_1", "property": "refractive index and optical absorption", "method": {"name": "r²SCAN+U by independent particles, moved to HSE06's gap, without excitons, local fields, phonons or spin–orbit coupling", "program": "dft", "known_error": "We have no test on magnets, and in our tests on 54 other crystals with direct gaps over 1.2 eV, it missed the refractive index measured below the gap by 3% on average."}, "notes": ["HSE06 can hold up moments and open a false gap in a compound that is really a metal, as many with one d electron or a mixed valence are.", "The onsets share the error of HSE06's gap. In our tests on 44 magnetic insulators of 3d metals, HSE06 missed the measured gap, mostly an edge of absorption, by 0.7 eV on average, and was usually too wide.", "Coordinates of k are in the reciprocal axes of the conventional cell.", "The remaining notes are on the crystal's structure and ground state.", "In our tests on oxides, the gap in r²SCAN with a U missed measured ones by 0.5 eV on average, and was about as often too wide as too narrow.", "r²SCAN+U can choose the wrong magnetic order, or give one to a crystal that really has none.", "With a U, an order of the d orbitals can distort a crystal far more than it really does."], "caution": "Some of these results are doubtful; see the notes after them.", "structure": {"cell": {"a": 5.659, "b": 10.422, "c": 12.959}, "sites": [["Sr", "4a", 0, 0.1594, 0], ["Mn", "4a", 0, 0.0061, 0.2487], ["Mn", "4a", 0, 0.1677, 0.4934], ["Mn", "4a", 0, 0.4892, 0.5986], ["Mn", "4a", 0, 0.4976, 0.3934], ["Mn", "8b", 0.2489, 0.2431, 0.7481], ["O", "4a", 0, 0.1757, 0.6662], ["O", "4a", 0, 0.1875, 0.3312], ["O", "4a", 0, 0.3086, 0.8312], ["O", "4a", 0, 0.3261, 0.1642], ["O", "4a", 0, 0.3477, 0.5073], ["O", "8b", 0.2224, 0.4448, 0.9995], ["O", "8b", 0.239, 0.0864, 0.8251], ["O", "8b", 0.2402, 0.0961, 0.1724]], "relaxed_in": "r²SCAN+U (U = 1.7 eV on Mn)", "starting_structure": "a guess, made by putting other elements into another crystal's structure, and relaxing or resizing it with learned potentials"}, "values": {"refractive_index_at_long_wavelengths": 2.74, "electronic_permittivity": 7.49, "refractive_index_at_589_nm": 4.01, "refractive_index_at_589_nm_by_polarisation": {"along a": 3.83, "along b": 4.58, "along c": 3.61}, "birefringence_at_long_wavelengths": 0.276, "birefringence_at_589_nm": 0.97, "abbe_number": null, "onset_of_direct_absorption_at_1_per_μm_eV": 1.65, "onset_above_band_gap_eV": 0.03, "onset_of_direct_absorption_at_10_per_μm_eV": 2.03, "direct_absorption_at_589_nm_per_μm": 19, "efficiency_of_an_ideal_solar_cell_0.5_μm_thick_by_direct_absorption_percent": 28.9}, "ground_state": {"method": "r²SCAN+U", "program": "dft", "energy_above_hull_meV_per_atom": 21, "magnetic_order": "antiferromagnetic", "kind_of_order_is_decided_in_this_method": false}, "notes_on_the_results": {"notes": ["Every transition is moved up by 1.02 eV, which makes the least direct gap 1.65 eV, as in HSE06. The band gap in HSE06 is 1.62 eV, and without phonons nothing is absorbed between the two.", "The transition across r²SCAN+U's least direct gap, at a point near k = (0.17, 0, 0), is weak: its Kane energy 2|p|²/m is 0.02 eV, as a mean over polarisations (0.01 along a, 0.03 along b and 0.01 along c). No transition at that point up to 3.0 eV higher has a mean Kane energy of 1 eV.", "Some polarisation reaches 1 per μm at 1.65 eV, and at 1.84 eV all of them do, a spread of 0.19 eV. By axis, it is first reached at 1.65 eV along a, 1.65 eV along b and 1.84 eV along c.", "Up to 9 eV, the mean ε₂, smoothed by 0.1 eV, has peaks of 9.0 at 2.3 eV and 6.2 at 5.9 eV.", "Light of 589 nm lies above the direct gap, so the index there is the real part of a complex one, which we haven't tested and which can change fast with the wavelength. The mean index doesn't rise from 656 nm to 486, where it is 3.51 and 2.47, so it has no Abbe number.", "Sunlight (AM1.5G) offers 24.8 mA/cm² above the band gap of 1.62 eV, of which a film 500 nm thick on a mirror, with no reflection at its front, absorbs 23.7. With only the radiative loss of a perfect absorber with that gap, a film's efficiency would be 28.9%. That is as uncertain as the absorption near the edge.", "The shift exceeds the gap that it corrects, so the strength of the absorption near the edge is uncertain. Where that absorption is strong, the index is uncertain too, even at long wavelengths. In a magnet one shift for all transitions is crude, and those within an ion's own shell, which colour many such crystals, are missing.", "The remaining notes are on the crystal's structure and ground state.", "The crystal's relaxation began in space group Cmcm with 36 atoms in the primitive cell, and didn't keep that symmetry.", "The magnetic order is undecided, since the runs disagree on how the lowest states rank.", "Against the structure on which the magnetic orders were first compared, the lowest one's relaxation shifts atoms by up to 0.12 Å."]}, "run_times": {"this_property": ["HSE06 single point with band energies (36 atoms, 24 k-points, bands at 6 k-points, spin-polarised): 3.0 min on 16 vCPUs (AMD EPYC).", "r²SCAN+U single point with independent-particle optics (36 atoms, 147 k-points, 327 bands, k·p interpolation between the k-points, spin-polarised): 6.5 min on 16 vCPUs (AMD EPYC).", "r²SCAN+U single point with independent-particle optics (36 atoms, 147 k-points, 1 k-point for the optics, 114 empty bands, spin-polarised): 3.9 min on 16 vCPUs (AMD EPYC).", "Together these used 3.5 vCPU-hours."]}}